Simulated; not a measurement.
{"formula": "RhIn", "space_group": "Pm-3m", "property": "surface energy and work function", "of": {"face": "(1 1 1)", "terminations": ["In, with Rh at 0.93 Å beneath it as cut", "Rh, with In at 0.93 Å beneath it as cut"]}, "method": {"name": "r²SCAN on a slab", "program": "dft", "known_error": "In our r²SCAN tests, work functions were 0.2 eV too low on average and up to 0.7 (37 faces of 16 crystals), and five elements' mean surface energies within 21% of measurement; compounds' are untested."}, "notes": ["The surface stress is rough: in our test on one face of a metal, it went from 0.8 to 1.9 N/m with the mesh and the thickness.", "The cut breaks 33.7 Rh–In (2.77 Å), 16.9 In–In (3.20 Å) and 16.9 Rh–Rh (3.20 Å) bonds per nm², for the two new faces together.", "The slab's two sides differ, so its energy and stress are their means, and any pair of numbers is in the order of the terminations.", "The slab is bare and stoichiometric. A learned potential (PET-OMat) chose its cut and starting positions, from which r²SCAN relaxed it, with its middle held. A reconstruction may have been missed, and no other thickness was tried."], "values": {"mean_surface_energy_J_per_m2": 1.54, "work_function_eV": [4.37, 4.51], "mean_tensile_surface_stress_averaged_over_directions_N_per_m": 2.3, "outer_atoms_move_out_from_slab_middle_A": [{"In": 0.0}, {"Rh": -0.27}]}, "structure": {"cell": {"a": 3.204}, "sites": [["Rh", "1a", 0, 0, 0], ["In", "1b", 0.5, 0.5, 0.5]], "relaxed_in": "r²SCAN", "starting_structure": "a measured one from the Crystallography Open Database", "slab": {"atoms": 16, "thickness_A": 14.8, "surface_cell": {"a": 4.53, "b": 4.53, "gamma": 60.0}}}, "ground_state": {"method": "r²SCAN", "program": "dft", "energy_above_hull_meV_per_atom": 0, "magnetic_order": "none"}, "notes_on_the_results": {"notes": ["Another cut of this face gives 1.46 J/m².", "Another cut of this face gives 1.51 J/m²."]}, "run_times": {"this_property": ["The learned potential PET-OMat, screening and relaxations of candidate slabs, 3 runs (at most 112 atoms): from 19 s (1 face) to 46 s (7 faces) on 16 vCPUs (AMD EPYC), summing to 89 s.", "r²SCAN relaxation in a fixed cell, 5 runs (cell with vacuum): from 34 s (14 atoms, 96 k-points, 3 steps) to 3.6 min (32 atoms, 40 k-points, 4 steps) on 16 vCPUs, summing to 9.0 min.", "r²SCAN single point, 4 runs (cell with vacuum): from 16 s (14 atoms, 204 k-points) to 62 s (32 atoms, 84 k-points) on 16 vCPUs (AMD EPYC), summing to 2.3 min.", "r²SCAN single point, 5 runs: from 9 s (2 atoms, 5,184 k-points) to 65 s (16 atoms, 144 k-points, cell with vacuum) on 4 vCPUs, summing to 2.7 min.", "Together these used 3.6 vCPU-hours.", "These runs were for 5 cuts of its faces together."]}}